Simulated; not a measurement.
{"formula": "K2Pu2HfTe6", "space_group": "C2/m", "property": "magnetic ground state among collinear orders", "method": {"name": "r²SCAN+rVV10", "program": "dft", "known_error": "On compounds of Ce, Yb and the actinides in our tests, it told rightly whether a magnet has a net moment or is an antiferromagnet in 29 of 41, and gave moments to 30 of 43 that have no magnetic order."}, "notes": ["The moments are spins alone, and a site's is that within a sphere whose radius is about 0.4 of its atom's shortest bond.", "A label such as Te1 counts that element's sites, in the structure's order.", "The values with spin–orbit coupling rest on a further run, with no atom moved and the spins started along c. All the others leave it out. A small change in an actinide's spin doesn't show that the coupling matters little.", "A partly filled 5f shell has several states in r²SCAN, and a calculation can end in one that is up to 0.1 eV per atom above the lowest, with another gap and another ranking of the magnetic orders.", "The moments on plutonium are the spins alone, without the orbital moment, which opposes the spin and is usually as large or larger. The real moments on plutonium, and their order, may be quite different, or they may vanish. With five 5f electrons plutonium's real moment is about 1 μB at most, and with six it is zero, so a larger spin here doesn't mean a larger real moment.", "With moments on an open 5f shell, the gap in r²SCAN+rVV10 was typically one to two thirds of HSE06's in our tests, both without spin–orbit coupling, which may narrow them."], "caution": "Some of these results are doubtful; see the notes after them.", "values": {"magnetic_order": "antiferromagnetic", "kind_of_order_is_decided_in_this_method": true, "net_moment_μB_per_formula_unit": 0.0, "site_moments_μB": {"Pu": [4.96, -4.96], "Te1": [0.05, -0.05], "Te2": [0.05, -0.05, 0.0]}, "with_spin_orbit": {"sizes_of_spin_moments_μB": {"Pu": 4.78}}, "without_it_on_the_same_k_points": {"sizes_of_spin_moments_μB": {"Pu": 4.96}}}, "structure": {"cell": {"a": 7.697, "b": 13.101, "c": 8.566, "beta": 108.16}, "sites": [["K", "4g", 0, 0.1737, 0], ["Pu", "4h", 0, 0.3322, 0.5], ["Hf", "2c", 0, 0, 0.5], ["Te", "4i", 0.2393, 0, 0.2936], ["Te", "8j", 0.231, 0.1543, 0.7096]], "relaxed_in": "r²SCAN+rVV10", "starting_structure": "a calculated one from the Alexandria database"}, "ground_state": {"method": "r²SCAN+rVV10", "program": "dft", "energy_above_hull_meV_per_atom": 36}, "notes_on_the_results": {"notes": ["By their coarse meshes of k-points, the list's energies can be several meV off.", "Spins are opposed in 1/3 of the Pu–Pu pairs at 4.41 Å. The spins form (110) layers 2.1 to 4.2 Å apart, two up and two down.", "This is the lowest state found from 11 collinear starts. The list's distances and energies, per Pu, are from rougher runs with fewer k-points, on the structure relaxed from parallel spins. With the two compared states relaxed and with the full k-points, this state lies 5.2 meV per Pu below parallel spins. The order that is lowest in the list has no final run to set against this one, so the pattern of the opposed spins is in doubt. The list leaves out further states, from +4.7 up.", "In its magnetic order, a distortion strains the crystal by up to 0.3%, which is averaged out in the structure that is given.", "The ground state's band edges weren't searched for again with spin–orbit coupling, so its gap with that may be too wide."]}}